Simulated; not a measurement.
{"formula": "UB2", "space_group": "P6/mmm", "property": "relaxed structure and ground state", "method": {"name": "revPBE+D3", "program": "dft", "in_general": "The crystal is relaxed with density functional theory in a plane-wave PAW code, using revPBE+D3, with spin. That is revPBE, a GGA functional, with the D3(BJ) correction for dispersion forces. DFT starts from a learned potential's guess (PET-MAD or PET-OMat) where that lies near the starting structure, and from the starting structure too where the guess goes far. A few collinear magnetic orders are tried wherever a moment survives, and the relaxation keeps the starting symmetry unless such an order lowers it. All this is at 0 K, for perfectly ordered crystals, without zero-point energy, spin–orbit coupling or a Hubbard U.", "caveats": ["Spin–orbit coupling, which is left out, splits the 5f bands of uranium, and DFT can miss strong correlation in them, so the real states at the Fermi level may be quite different."]}, "notes": ["Uranium has no stable isotope, so this crystal is radioactive."], "values": {"volume_Å3_per_atom": 10.55, "density_g_per_cm3": 13.62, "formation_energy_eV_per_atom": -0.65, "band_gap_eV": 0.0, "magnetic_order": "none"}, "structure": {"cell": {"a": 3.031, "c": 3.977}, "sites": [["U", "1a", 0, 0, 0], ["B", "2d", "1/3", "2/3", 0.5]], "relaxed_in": "revPBE+D3", "starting_structure": "a measured one from the Crystallography Open Database", "before_relaxation": {"space_group": "P6/mmm", "cell": {"a": 3.13, "c": 3.989}, "sites": [["U", "1a", 0, 0, 0], ["B", "2d", "1/3", "2/3", 0.5]]}}, "measured": ["Measured at an unlisted temperature: a = 3.130 Å and c = 3.989 Å (Toth et al., Monatshefte für Chemie - Chemical Monthly, 1961; COD 1510847). The relaxed volume is 6.5% smaller."], "notes_on_the_results": {"notes": ["Relaxed UB₂: space group P6/mmm, 3 atoms in the primitive cell, 10.55 Å³ per atom, 13.62 g/cm³", "Neighbours: U has 12 B at 2.65 Å and 6 U at 3.03 Å. B has 3 B at 1.75 Å and 6 U at 2.65 Å.", "Formation energy: −0.650 eV per atom, from α-U (space group Cmcm) and α-rhombohedral B (space group R-3m).", "Magnetism: no moments. No lower state came from starting with parallel or opposed spins.", "Band gap (revPBE+D3): none, so it is a metal. The density of states at the Fermi level, averaged over about 0.1 eV, is 0.74 per eV per atom. Spin–orbit coupling, which is left out, splits the 5f bands of uranium, and DFT can miss strong correlation in them, so the real states at the Fermi level may be quite different."]}, "run_times": {"this_calculation": ["revPBE+D3 single point, 10 runs: from 1 s (3 atoms, 1,296 k-points, light settings) to 9 s (6 atoms, 864 k-points, spin-polarised, light settings) on 4 vCPUs (AMD EPYC), summing to 35 s.", "revPBE+D3 relaxation, 2 runs (3 atoms): 7 s (1,296 k-points, 6 steps) and 16 s (8,228 k-points, 5 steps) on 4 vCPUs (AMD EPYC).", "revPBE+D3 single point with band energies (3 atoms, 1,690 k-points, bands at 486 k-points): 3 s on 4 vCPUs (AMD EPYC).", "s-dftd3, D3 dispersion energies at several volumes (3 atoms): 1 s on 4 vCPUs (Intel Xeon).", "Together these used 4.1 vCPU-minutes."]}}